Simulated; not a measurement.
{"formula": "BaSrMgWO6", "space_group": "F-43m", "property": "infrared spectrum", "method": {"name": "r²SCAN, from the harmonic vibrations at Γ and the Born charges", "program": "dft", "known_error": "In our tests of r²SCAN on 200 measured infrared and Raman lines of 41 crystals, half of the frequencies were within 1.6% and nine in ten within 7%, soft ones worst, but no intensity was compared with a measurement."}, "notes": ["By symmetry, the optical modes are A1 + E, seen in Raman spectra alone; 6T2, seen in both Raman and infrared spectra; and 2T1, seen in neither.", "Only a few kinds of bond are examined in naming a mode's motion, so it may also stretch others.", "The lines are at their harmonic, transverse frequencies. Stability away from Γ wasn't calculated. Intensities are areas, averaged over directions and for a mole of the formula as it's written. A relative one has the largest as 100, and is null where symmetry forbids the line. Only the main shares of the kinetic energy are given.", "The values leave out spin–orbit coupling.", "The remaining notes are on the crystal's structure and ground state.", "In a wide-gap oxide of Ti, V, Nb, Ta, Mo or W, the gap in r²SCAN is typically 0 to 15% below the measured edge of absorption, by our tests."], "caution": "Some of these results are doubtful; see the notes after them.", "structure": {"cell": {"a": 8.017}, "sites": [["Ba", "4a", 0, 0, 0], ["Sr", "4b", 0.5, 0.5, 0.5], ["Mg", "4c", 0.25, 0.25, 0.25], ["W", "4d", 0.75, 0.75, 0.75], ["O", "24g", 0.5101, 0.25, 0.25]], "relaxed_in": "r²SCAN", "starting_structure": "a calculated one from the Materials Project"}, "values": {"infrared_active_lines": 6, "strongest_line_cm-1": 294, "its_intensity_km_per_mol": 5444, "total_intensity_km_per_mol": 9549, "highest_polar_longitudinal_frequency_cm-1": 740, "lines": [{"frequency_cm-1": 13, "symmetry": "T1", "relative_intensity": null, "raman_active": false, "kinetic_energy": "O 100%"}, {"frequency_cm-1": 101, "symmetry": "T2", "relative_intensity": 13, "raman_active": true, "kinetic_energy": "Sr 81%"}, {"frequency_cm-1": 141, "symmetry": "T2", "relative_intensity": 7, "raman_active": true, "kinetic_energy": "Ba 72%, W 17%"}, {"frequency_cm-1": 263, "symmetry": "T1", "relative_intensity": null, "raman_active": false, "kinetic_energy": "O 100%"}, {"frequency_cm-1": 294, "symmetry": "T2", "relative_intensity": 100, "raman_active": true, "kinetic_energy": "O 63%, W 24%"}, {"frequency_cm-1": 345, "symmetry": "T2", "relative_intensity": 2, "raman_active": true, "kinetic_energy": "Mg 83%"}, {"frequency_cm-1": 445, "symmetry": "T2", "relative_intensity": 2, "raman_active": true, "kinetic_energy": "O 100%"}, {"frequency_cm-1": 588, "symmetry": "E", "relative_intensity": null, "raman_active": true, "kinetic_energy": "O 100%", "motion": "stretches W–O"}, {"frequency_cm-1": 622, "symmetry": "T2", "relative_intensity": 51, "raman_active": true, "kinetic_energy": "O 97%", "motion": "stretches W–O"}, {"frequency_cm-1": 839, "symmetry": "A1", "relative_intensity": null, "raman_active": true, "kinetic_energy": "O 100%", "motion": "stretches W–O"}]}, "ground_state": {"method": "r²SCAN", "program": "dft", "energy_above_hull_meV_per_atom": 11, "magnetic_order": "none"}, "notes_on_the_results": {"notes": ["The Born charges, as means over directions and each element's atoms, are 2.77 for Ba, 2.59 for Sr, 2.83 for Mg, 6.62 for W and −2.47 for O. A line's dipole needn't follow from the mean Born charges, since their principal values run from −3.68 to −1.76 for O. A flat surface's strongest phonon polariton, at which the permittivity is −1, lies at 711 cm⁻¹, and most of its motion is that of lines of higher frequency than the one at 294 cm⁻¹.", "The lowest vibration at Γ, at 13 cm⁻¹, is too near zero to tell whether the crystal would distort."]}, "run_times": {"this_property": ["r²SCAN DFPT Γ-point phonons, permittivity and Born charges with their ground state (10 atoms, 4×4×4 k-mesh, further k-points of its own for the field's response): 33 s on 4 vCPUs (AMD EPYC)."]}}